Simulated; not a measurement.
{"formula": "Hf2MnFe", "space_group": "P4/mmm", "property": "Bader charges", "method": {"name": "r²SCAN, with Bader's analysis of the density", "program": "our DFT code", "known_error": "In our tests on over 100 crystals, our DFT code's and VASP's mean charges of an element differed by 0.01 e in the median, and by about 0.3 e at most, in perchlorates, where our DFT code's match a calculation with all the electrons."}, "notes": ["A Bader charge is not an oxidation state: in a salt it's usually smaller, and in an alloy it also counts how the atoms share the space.", "Our own script averages the atoms' charges, and gives any maximum of the density on a bond between two like atoms of a non-metal or metalloid to those atoms.", "Electrons between the atoms, as in an electride, count as an atom's unless the density has a maximum there.", "The values leave out spin–orbit coupling.", "The remaining notes are on the crystal's structure and ground state.", "r²SCAN puts the magnetic metals Cr, Fe and Co too low in energy beside many of their compounds, so one that has been made can seem unstable, most of all where that element is among its competing phases.", "r²SCAN can give a metal moments that are too large, or that the real one lacks, and can choose the wrong order."], "structure": {"cell": {"a": 4.567, "c": 3.241}, "sites": [["Hf", "2e", 0, 0.5, 0.5], ["Mn", "1a", 0, 0, 0], ["Fe", "1c", 0.5, 0.5, 0]], "relaxed_in": "r²SCAN", "starting_structure": "a calculated one from the Alexandria database"}, "values": {"mean_charges_e": {"Hf": 1.08, "Mn": -0.95, "Fe": -1.22}, "mean_basin_volumes_Å3": {"Hf": 15.6, "Mn": 18.0, "Fe": 18.4}}, "ground_state": {"method": "r²SCAN", "program": "our DFT code", "energy_above_hull_meV_per_atom": 126, "magnetic_order": "ferromagnetic"}, "notes_on_the_results": {"notes": ["The remaining notes are on the crystal's structure and ground state.", "Another structure of this formula, one built by analogy with a form of Hf₂TcFe, in space group Fm-3m, lies 11 meV per atom below the crystal."]}, "run_times": {"this_property": ["Our DFT code, r²SCAN single point with Bader charges (4 atoms, 3,146 k-points, spin-polarised): 2.5 min on 4 vCPUs (Intel Xeon)."]}}